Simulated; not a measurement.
{"formula": "Hg2Mn2SF6", "space_group": "Fd-3m", "property": "lattice thermal conductivity", "of": {"temperature_K": 600}, "method": {"name": "the phonons' Boltzmann equation by relaxation times, with three-phonon and isotope scattering but none by spins, and wave-like tunnelling between branches, on forces from r²SCAN+U", "program": "The DFT code and phono3py 4.13, with our own scripts for the force constants", "known_error": "In our tests near 300 K, some in PBEsol, crystals that were too anharmonic for this method or had imaginary modes came out at 0.3 to 4 times the measured value."}, "notes": ["The values leave out spin–orbit coupling.", "The remaining notes are on the crystal's structure and ground state.", "In our tests on five chlorides and bromides, the gap in r²SCAN with a U was up to 1.5 eV too narrow. We have tested no fluoride, whose gap may be several eV too narrow.", "r²SCAN+U can choose the wrong magnetic order, or give one to a crystal that really has none."], "caution": "Some of these results are doubtful; see the notes after them.", "structure": {"origin_choice": 2, "cell": {"a": 11.013}, "sites": [["Hg", "16c", 0, 0, 0], ["Mn", "16d", 0.5, 0.5, 0.5], ["S", "8a", 0.125, 0.125, 0.125], ["F", "48f", 0.4233, 0.125, 0.125]], "relaxed_in": "r²SCAN+U (U = 1.7 eV on Mn)", "starting_structure": "a measured one from the Crystallography Open Database"}, "values": {"conductivity_W_per_m_K": null}, "ground_state": {"method": "r²SCAN+U", "program": "dft", "energy_above_hull_meV_per_atom": 0, "magnetic_order": "antiferromagnetic"}, "notes_on_the_results": {"notes": ["The conductivity isn't settled, since the fitted force constants give imaginary phonons, among them one of 3i cm⁻¹ at Γ, with 99% of its kinetic energy on Hg, which may be the fit's error or a real instability.", "With the imaginary modes simply left out, phono3py gives 0.67 W/(m K) at 600 K, as a mean over directions. That is by relaxation times and tunnelling, and without four-phonon scattering. It may be far off, and counts as no value. In our test in DFT, five real crystals with modes of up to 110i cm⁻¹ came out at 0.3 to 1.9 times their measured conductivities.", "The forces are those of the antiferromagnetic state that was calculated, at 0 K. Its spins or orbitals then have less symmetry than the crystal, so the fit averages the force constants over their domains, and misses the harmonic forces by 3.4%. Heat that the spins carry is left out, and so is their scattering of phonons. That scattering would lower the lattice's part, above all where the spins are disordered. In our test at 300 K, MnF₂, MnO and MnTe, and NiO and Fe₂O₃ with a U, came out at 0.7 to 1.4 times their measured conductivities, but Cr₂O₃ at 3.4 times.", "Its harmonic spectrum, by frozen waves, leaves it unsettled whether any mode is imaginary. The lowest came out at 14i cm⁻¹ at Γ."]}, "run_times": {"this_property": ["Drawing of randomly displaced supercells: 1 s on 4 vCPUs (AMD EPYC).", "r²SCAN+U single point, 36 runs (spin-polarised): from 73 s (88 atoms, 16 k-points) to 8.6 min (110 atoms, 30 k-points) on 16 vCPUs (AMD EPYC), summing to 1.7 h.", "phono3py, harmonic phonons, after a fit of force constants to given forces (22 atoms, 343 q-points): 23 s on 16 vCPUs (AMD EPYC).", "phono3py, phonon Boltzmann transport by relaxation times with three-phonon scattering, after a fit of force constants to given forces (22 atoms, 343 q-points): 53 s on 16 vCPUs (AMD EPYC).", "Together these used 28 vCPU-hours."]}}